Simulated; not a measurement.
{"formula": "LiSrSeCl", "space_group": "R-3m", "property": "relaxed structure and formation energy", "method": {"name": "r²SCAN+rVV10", "program": "dft", "known_error": "On layered crystals in our tests, it missed measured formation enthalpies by 0.08 eV per atom and volumes by 1.9% on average. Its competing phases and elements may have used any of our builds. Put on one zero, their energies agreed within 0.13 meV per atom in nine of ten, but about one magnetic run in fifty ended in another state."}, "notes": ["A learned potential took the relaxation's first steps, and DFT finished it. No distortion of lower symmetry was looked for, except any that an order of spins or orbitals brings, so the crystal may be unstable against one.", "The hull is built from a list of measured and predicted phases of these elements, in the same method. Most of those were relaxed by a learned potential and then loosely by DFT, which in a few left the potential's cell as it was.", "Our list of phases has no other structure of this formula, so none was compared.", "The gap in r²SCAN+rVV10 is typically 20 to 30% too narrow, by our tests."], "values": {"formation_energy_eV_per_atom": -2.187, "energy_above_hull_meV_per_atom": 70, "cohesive_energy_eV_per_atom": 4.08, "band_gap_eV": 3.89, "gap_is_direct": false, "least_direct_gap_eV": 4.13, "density_g_per_cm3": 3.41, "volume_Å3_per_atom": 25.4, "magnetic_order": "none", "dimensions_of_bonding": 2, "is_polar": false, "nearest_neighbours_Å": {"Li–Se": 2.56, "Sr–Cl": 2.87}, "neighbours": {"Li": "4 Se (1 at 2.56 and 3 at 2.68 Å) [LiSe₄ tetrahedron]", "Sr": "3 Cl at 2.87 Å and 3 Se at 3.13 Å [SrCl₃Se₃ octahedron, angles 85 to 100°; 1 more Cl at 3.70 Å]", "Se": "4 Li (1 at 2.56 and 3 at 2.68 Å) and 3 Sr at 3.13 Å", "Cl": "3 Sr at 2.87 Å"}, "shortest_distances_of_other_pairs_Å": {"Li–Li": 3.07, "Li–Sr": 3.69}, "lowest_mixture_of_other_formulas": [{"formula": "LiCl", "space_group": "Fm-3m", "share_of_atoms": 0.5, "formation_energy_eV_per_atom": -2.126, "structure_is_from": "the Materials Project"}, {"formula": "SrSe", "space_group": "Fm-3m", "share_of_atoms": 0.5, "formation_energy_eV_per_atom": -2.388, "structure_is_from": "the Materials Project"}], "energy_above_that_mixture_meV_per_atom": 70}, "structure": {"cell": {"a": 4.409, "c": 36.225}, "sites": [["Li", "6c", 0, 0, 0.1903], ["Sr", "6c", 0, 0, 0.4028], ["Se", "6c", 0, 0, 0.1197], ["Cl", "6c", 0, 0, 0.3007]], "relaxed_in": "r²SCAN+rVV10", "before_relaxation": {"source": "a calculated one from the Alexandria database", "space_group": "R-3m", "cell": {"a": 4.403, "c": 39.276}, "sites": [["Li", "6c", 0, 0, 0.1887], ["Sr", "6c", 0, 0, 0.4089], ["Se", "6c", 0, 0, 0.1228], ["Cl", "6c", 0, 0, 0.2936]]}}, "notes_on_the_results": {"notes": ["Through its 4 Se, Li shares edges with 3 Li and 3 Sr, and corners with 6 Li (Li–Se–Li 110°) and 6 Sr. Through its 3 Se and 3 Cl, Sr shares edges with 3 Li and 6 Sr, and corners with 6 Li.", "The strongest bonds, judged by their lengths, form layers, and the shortest contact between those is Cl–Cl at 3.48 Å.", "The formation energy is relative to bcc Li, fcc Sr (ferromagnetic in r²SCAN+rVV10, unlike the real metal; the moments lower that metal by about 8 meV per Sr atom), trigonal Se and Cl₂ molecules.", "No moments survive from a start with parallel spins.", "The band gap is indirect, from Γ to the zone-boundary point k = (0, 0.5, 1). The least direct gap lies at Γ. Here k is in the reciprocal axes of the conventional cell."]}, "run_times": {"relaxation_and_ground_state": ["The learned potential PET-MAD, first guess at the structure, which DFT may not use (8 atoms): 10 s on 4 vCPUs (AMD EPYC).", "r²SCAN+rVV10 single point (8 atoms, 64 k-points, spin-polarised): 12 s on 4 vCPUs (Intel Xeon).", "r²SCAN+rVV10 relaxation (8 atoms, 64 k-points, 8 steps): 18 s on 4 vCPUs (Intel Xeon).", "r²SCAN+rVV10 relaxation (8 atoms, 196 k-points, 2 steps): 5 s on 16 vCPUs (Intel Xeon).", "r²SCAN+rVV10 single point with band energies, 2 runs (8 atoms, 50 k-points): 8 s (bands at 19 k-points) and 17 s (bands at 48 k-points) on 4 vCPUs (Intel Xeon).", "Together these used 5.7 vCPU-minutes."]}}